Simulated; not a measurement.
{"formula": "ZrNbCo", "space_group": "Imma", "property": "altermagnetism and spin splitting", "method": {"name": "r²SCAN", "program": "dft", "known_error": "Its classing of a given order agreed with a second analysis for all 137 antiferromagnets in our tests, so it is as sure as the calculated order and structure."}, "notes": ["In the calculated order, spins are opposed in half of the Co–Co pairs at 2.70 Å. The real crystal's pattern can be another.", "The remaining notes are on the crystal's structure and ground state.", "r²SCAN puts the magnetic metals Cr, Fe and Co too low in energy beside many of their compounds, so one that has been made can seem unstable, most of all where that element is among its competing phases.", "r²SCAN can give a metal moments that are too large, or that the real one lacks, and can choose the wrong order."], "values": {"is_altermagnet": false, "largest_spin_moment_within_a_sphere_μB": 1.05, "best_other_order_less_best_altermagnet_meV_per_magnetic_atom": -11}, "structure": {"cell": {"a": 5.391, "b": 5.385, "c": 7.032}, "sites": [["Zr", "4e", 0, 0.25, 0.614], ["Nb", "4a", 0, 0, 0], ["Co", "4c", 0.25, 0.25, 0.25]], "relaxed_in": "r²SCAN", "starting_structure": "a calculated one from the Alexandria database"}, "ground_state": {"method": "r²SCAN", "program": "dft", "energy_above_hull_meV_per_atom": 134, "magnetic_order": "antiferromagnetic"}, "notes_on_the_results": {"notes": ["It isn't an altermagnet, since a translation takes one spin's atoms to the other's, which makes the two spins' bands the same at every k-point. Of the orders that were searched, the best altermagnet lies 11 meV per Co higher.", "The remaining notes are on the crystal's structure and ground state.", "Another structure of this formula, one from Alexandria in space group Fmmm, lies 28 meV per atom below the crystal."]}}